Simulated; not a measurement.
{"material": "amorphous Hf₇₄Y₂₆ oxynitride with 16% N", "family": "amorphous high-κ oxides", "design": {"base": "Hf", "second": "Y", "second_percent": 26, "third": null, "third_percent": 0, "fourth": null, "fourth_percent": 0, "nitrogen": 16}, "nominal_atomic_percent": {"Hf": 27.09, "N": 10.14, "O": 53.25, "Y": 9.52}, "method": "One cell of this glass, which learned potentials quenched from the melt and DFT then relaxed. One cell's values scatter about the glass's. Springs kept the hot anions from pairing. So fast a quench leaves more disorder than a real glass has, and the composition may really crystallise or unmix. VASP then calculated the cells in r²SCAN+rVV10 at one k-point, without spin. A cell counts as relaxed if no force is over 0.15 eV/Å. A learned potential proposes how the ions follow a strain or a field, and directions in which it slides are pinned. That can leave one cell's modulus a fifth too high. The moduli are Voigt's averages, an upper bound. Neighbours are counted within 1.32 times the cation's usual distance to its three nearest anions, and their means are over the cations. The mean bond length averages each kind of bond's median. The formation energy is from the elements' crystals and molecules, whose runs had their own cutoff and k-meshes, with no correction. The electrons' responses are plain r²SCAN's. The spectrum is of independent electrons on a finer mesh, with the empty bands raised by HSE06's shift. Tauc's line is fitted where α is 30,000 to 200,000 per cm, and no gap is given where it ends well below the cells' lowest transitions. The index is at 633 nm, from ε∞ in a finite field, with that spectrum's dispersion.", "check_against_measurements": {"summary": "Against measurements on dense films and bulk glasses of oxides and oxynitrides, this method's mean error, and its root-mean-square error in a change, were: density 1% low and 5% (45 cases); Young's modulus 18% low and 21% (29 cases); index 1% high and 3% (34 cases); dielectric constant κ 3% low and 37% (76 cases); Tauc gap 13% low and 23% (31 cases, and 1 with no value). Over amorphous materials of all sorts, they were 1% high and 2% for 50 bond lengths, and 1% high and 13% for 53 coordination numbers. No formation energy or thermal conductivity was compared.", "properties": {"density": {"bar": "met", "least_change_taken_as_resolved": "12%"}, "Young's modulus": {"bar": "missed, with an error in a change of 21% (23% among films), against a bar of 11% and 64% for predicting no change", "least_change_taken_as_resolved": "26%"}, "refractive index": {"bar": "missed, with an error in a change of 4.1% among films, against a bar of 3.5% and 19% for predicting no change", "least_change_taken_as_resolved": "7%"}, "dielectric constant κ": {"bar": "missed, with an error in a change of 37% (45% among films), against a bar of 15% and 90% for predicting no change", "least_change_taken_as_resolved": "57%"}, "Tauc gap": {"bar": "missed, with an error in a change of 23%, against a bar of 9% and 39% for predicting no change", "least_change_taken_as_resolved": "26%"}, "mean bond length": {"bar": "missed, with an error in a change of 2.7% among films, against a bar of 2% and 22% for predicting no change", "least_change_taken_as_resolved": "4%"}, "mean coordination number": {"bar": "missed, with an error in a change of 13% (15% among films), against a bar of 10% and 69% for predicting no change", "least_change_taken_as_resolved": "17%"}}}, "atoms_in_the_cell": {"Hf": 29, "N": 11, "O": 55, "Y": 9}, "density_g_per_cm3": 8.742, "youngs_modulus_gpa": 128.824, "mean_coordination": 6.237, "mean_bond_length_angstrom": 2.166, "formation_energy_ev_per_atom": -3.404, "bulk_modulus_gpa": 138.509, "shear_modulus_gpa": 47.89, "failures": [], "structure_from_the_learned_potential": {"cubic_cell_side_angstrom": 11.022, "positions_angstrom": {"Hf": [[4.859, 6.836, 3.932], [8.092, 10.225, 6.64], [5.328, 0.484, 8.938], [7.764, 9.205, 3.438], [3.064, 8.622, 9.894], [8.715, 2.603, 5.92], [4.384, 3.778, 4.915], [1.832, 5.57, 10.397], [6.853, 10.965, 0.788], [10.833, 10.293, 1.229], [9.082, 1.478, 2.824], [9.803, 7.391, 6.082], [7.283, 2.967, 0.192], [4.176, 6.387, 7.729], [0.022, 3.146, 0.86], [2.572, 4.981, 2.517], [1.865, 1.913, 3.638], [5.104, 5.422, 0.122], [3.026, 9.809, 2.328], [5.694, 8.219, 1.315], [5.466, 0.648, 3.619], [1.455, 0.767, 9.986], [6.544, 3.881, 8.404], [10.972, 7.401, 2.373], [10.776, 10.304, 4.456], [2.182, 7.278, 5.222], [1.816, 10.628, 6.912], [7.022, 6.017, 6.3], [4.742, 9.622, 6.203]], "N": [[7.513, 3.995, 6.689], [0.949, 3.694, 2.819], [8.758, 5.969, 5.169], [8.246, 3.892, 9.682], [6.188, 5.903, 8.283], [0.001, 0.962, 2.681], [9.616, 5.952, 2.289], [3.171, 5.593, 4.357], [0.291, 7.035, 4.547], [6.616, 7.543, 3.156], [6.958, 1.182, 10.11]], "O": [[9.27, 0.692, 4.835], [3.609, 1.038, 9.954], [2.763, 9.018, 6.129], [2.35, 6.484, 6.982], [1.296, 0.492, 5.069], [9.064, 2.96, 1.334], [8.818, 9.8, 8.478], [9.037, 9.141, 5.115], [10.674, 8.365, 0.612], [3.695, 3.291, 2.951], [3.436, 8.214, 3.64], [6.279, 10.16, 7.614], [3.739, 6.317, 9.804], [5.953, 5.193, 4.632], [10.776, 10.628, 10.196], [6.56, 10.089, 5.037], [1.502, 6.376, 1.486], [8.81, 3.235, 3.943], [1.856, 10.382, 0.627], [1.473, 7.436, 9.792], [4.112, 10.621, 4.578], [1.713, 2.123, 0.516], [1.899, 9.92, 8.9], [9.729, 9.338, 2.819], [3.181, 4.478, 0.537], [5.217, 10.122, 2.102], [5.711, 2.263, 4.692], [7.439, 0.198, 2.953], [5.093, 7.386, 5.975], [5.734, 9.82, 10.426], [10.766, 2.227, 9.981], [8.427, 1.121, 7.285], [3.857, 0.099, 7.292], [4.601, 6.232, 1.912], [0.078, 9.58, 6.444], [3.264, 0.849, 2.568], [1.114, 9.437, 2.984], [6.281, 7.028, 10.863], [8.777, 7.405, 9.831], [7.833, 7.871, 6.93], [10.432, 6.509, 7.766], [1.42, 1.314, 8.01], [10.413, 3.505, 6.335], [5.954, 1.705, 1.61], [7.525, 9.11, 1.301], [8.947, 0.365, 0.887], [2.733, 2.672, 5.416], [3.674, 8.531, 0.795], [4.376, 8.391, 8.369], [6.913, 4.796, 1.164], [1.747, 4.289, 8.849], [4.313, 4.465, 6.871], [5.263, 2.273, 8.051], [10.912, 4.869, 10.758], [5.408, 3.566, 10.446]], "Y": [[3.073, 2.76, 7.67], [6.938, 8.193, 9.015], [10.536, 8.476, 9.322], [9.097, 0.85, 9.424], [8.765, 5.814, 0.125], [10.475, 4.342, 8.418], [10.604, 4.79, 4.35], [7.705, 5.282, 3.212], [3.896, 2.29, 0.809]]}}, "structure_relaxed_by_dft": {"cubic_cell_side_angstrom": 11.002, "positions_angstrom": {"Hf": [[4.858, 6.816, 3.941], [8.074, 10.228, 6.607], [5.316, 0.465, 8.917], [7.756, 9.167, 3.434], [3.056, 8.621, 9.88], [8.685, 2.603, 5.909], [4.382, 3.766, 4.916], [1.823, 5.566, 10.382], [6.832, 10.941, 0.782], [10.809, 10.271, 1.218], [9.054, 1.462, 2.831], [9.797, 7.384, 6.08], [7.272, 2.972, 0.201], [4.158, 6.386, 7.72], [0.012, 3.14, 0.875], [2.592, 4.979, 2.507], [1.88, 1.904, 3.636], [5.088, 5.417, 0.112], [3.024, 9.792, 2.318], [5.676, 8.191, 1.326], [5.46, 0.644, 3.603], [1.444, 0.782, 9.966], [6.527, 3.87, 8.382], [10.951, 7.378, 2.366], [10.764, 10.275, 4.445], [2.176, 7.287, 5.199], [1.808, 10.615, 6.897], [7.015, 6.024, 6.285], [4.732, 9.607, 6.192]], "N": [[7.505, 4.004, 6.674], [0.955, 3.687, 2.811], [8.748, 5.966, 5.154], [8.245, 3.891, 9.672], [6.167, 5.901, 8.272], [0.002, 0.959, 2.677], [9.599, 5.926, 2.283], [3.17, 5.578, 4.366], [0.287, 7.01, 4.528], [6.604, 7.513, 3.143], [6.938, 1.177, 10.089]], "O": [[9.231, 0.667, 4.839], [3.583, 1.069, 9.902], [2.767, 9.007, 6.118], [2.333, 6.47, 6.947], [1.281, 0.493, 5.066], [9.031, 2.957, 1.355], [8.821, 9.804, 8.433], [9.033, 9.119, 5.106], [10.643, 8.344, 0.603], [3.698, 3.287, 2.949], [3.452, 8.206, 3.63], [6.266, 10.138, 7.594], [3.731, 6.332, 9.787], [5.946, 5.178, 4.63], [10.752, 10.615, 10.178], [6.542, 10.053, 5.02], [1.497, 6.354, 1.476], [8.802, 3.225, 3.943], [1.859, 10.362, 0.615], [1.47, 7.43, 9.774], [4.088, 10.621, 4.57], [1.71, 2.119, 0.527], [1.885, 9.909, 8.881], [9.719, 9.313, 2.812], [3.181, 4.469, 0.522], [5.201, 10.1, 2.101], [5.736, 2.264, 4.673], [7.421, 0.178, 2.945], [5.095, 7.386, 5.973], [5.69, 9.814, 10.399], [10.747, 2.233, 9.975], [8.386, 1.137, 7.277], [3.839, 0.111, 7.276], [4.583, 6.21, 1.916], [0.102, 9.516, 6.419], [3.267, 0.848, 2.547], [1.119, 9.415, 2.982], [6.273, 7.023, 10.843], [8.754, 7.42, 9.796], [7.831, 7.86, 6.914], [10.408, 6.482, 7.761], [1.388, 1.316, 7.986], [10.392, 3.485, 6.329], [5.949, 1.702, 1.606], [7.503, 9.089, 1.304], [8.927, 0.366, 0.891], [2.742, 2.652, 5.409], [3.661, 8.501, 0.801], [4.353, 8.398, 8.338], [6.885, 4.796, 1.156], [1.754, 4.266, 8.849], [4.301, 4.445, 6.874], [5.268, 2.257, 8.032], [10.89, 4.865, 10.75], [5.399, 3.558, 10.417]], "Y": [[3.074, 2.732, 7.678], [6.916, 8.178, 8.98], [10.526, 8.469, 9.296], [9.079, 0.856, 9.402], [8.737, 5.838, 0.121], [10.449, 4.306, 8.429], [10.612, 4.762, 4.377], [7.709, 5.223, 3.207], [3.885, 2.287, 0.796]]}}, "run_times": ["melt and quench on the learned potential PET-MAD-S 1.6 (with VASP's single points, to correct its pressure), 6 runs (101 to 104 atoms): 10,019 to 14,697 s each on 4 vCPUs (AMD EPYC).", "r²SCAN+rVV10 relaxation in VASP, 6 runs (101 to 104 atoms): 367 to 913 s each on 16 vCPUs (AMD EPYC, Intel Xeon).", "r²SCAN response to a field in VASP, 4 runs (101 atoms): 1,284 to 2,374 s each on 16 vCPUs (AMD EPYC, Intel Xeon).", "r²SCAN+rVV10 force constants in VASP, 4 runs (101 atoms): 568 to 728 s each on 16 vCPUs (AMD EPYC, Intel Xeon).", "r²SCAN+rVV10 elastic constants in VASP, 6 runs (101 to 104 atoms): 815 to 2,073 s each on 16 vCPUs (AMD EPYC, Intel Xeon).", "HSE06 levels in VASP, 4 runs (101 atoms): 233 to 517 s each on 16 vCPUs (AMD EPYC, Intel Xeon).", "r²SCAN optical spectrum in VASP, 4 runs (101 atoms): 626 to 1,286 s each on 16 vCPUs (AMD EPYC, Intel Xeon)."]}